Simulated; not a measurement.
{"formula": "TaCoAs", "space_group": "Pnma", "property": "relaxed structure and formation energy", "method": {"name": "r²SCAN", "program": "dft", "known_error": "On magnetic metals in our tests, it missed measured formation enthalpies by 0.08 eV per atom and volumes by 2% on average. Its competing phases and elements may have used any of our builds. Put on one zero, their energies agreed within 0.13 meV per atom in nine of ten, but about one magnetic run in fifty ended in another state."}, "notes": ["A learned potential took the relaxation's first steps, and DFT finished it. No distortion of lower symmetry was looked for, except any that an order of spins or orbitals brings, so the crystal may be unstable against one.", "The values with spin–orbit coupling rest on a further run, with no atom moved and the spins started along c. All the others leave it out.", "The hull is built from a list of measured and predicted phases of these elements, in the same method. Most of those were relaxed by a learned potential and then loosely by DFT, which in a few left the potential's cell as it was.", "In our tests the cohesive energies of 22 transition metals missed by 0.4 eV per atom on average, and a compound carries its elements' errors in proportion.", "The states at the Fermi level are averaged over about 0.1 eV.", "The formation energy is relative to bcc Ta, ferromagnetic fcc Co (lower in r²SCAN than its usual form) and black As (not its usual form).", "Our list of phases has no other structure of this formula, so none was compared.", "The relaxed crystal is itself among the listed phases, one from the Materials Project.", "r²SCAN puts the magnetic metals Cr, Fe and Co too low in energy beside many of their compounds, so one that has been made can seem unstable, most of all where that element is among its competing phases. In our tests, the formation energies of CoSb, Co₂P, Zr₂Co, HfCo₂, FeGe, FeSi and Cr₃Si lay about 0.1 to 0.2 eV per atom above measured ones, but those of Pt's alloys with Cr or Fe (CrPt₃, FePt, FePt₃ and Fe₃Pt) lay about as far below.", "r²SCAN can give a metal moments that are too large, or that the real one lacks, and can choose the wrong order."], "values": {"formation_energy_eV_per_atom": -0.374, "energy_above_hull_meV_per_atom": 64, "cohesive_energy_eV_per_atom": 5.56, "band_gap_eV": 0.0, "states_at_fermi_level_per_eV_per_atom": 0.4, "unenhanced_sommerfeld_coefficient_mJ_per_K2_per_mol_of_atoms": 0.94, "density_g_per_cm3": 12.64, "volume_Å3_per_atom": 13.78, "magnetic_order": "ferromagnetic", "kind_of_order_is_decided_in_this_method": true, "net_moment_μB_per_formula_unit": 0.79, "formation_energy_with_spin_orbit_eV_per_atom": -0.372, "band_gap_with_spin_orbit_eV": 0.0, "states_at_fermi_level_with_spin_orbit_per_eV_per_atom": 0.4, "dimensions_of_bonding": 3, "is_polar": false, "nearest_neighbours_Å": {"Co–As": 2.33, "Ta–As": 2.64}, "neighbours": {"Ta": "5 As (1 at 2.64, 2 at 2.66 and 2 at 2.68 Å), 6 Co (2 at 2.84, 3 at 2.88 and 1 at 2.96 Å) and 4 Ta (2 at 3.05 and 2 at 3.34 Å) [1 more As at 3.57 Å]", "Co": "4 As (3 at 2.33 and 1 at 2.37 Å), 2 Co at 2.79 Å and 6 Ta (2 at 2.84, 3 at 2.88 and 1 at 2.96 Å) [CoAs₄ tetrahedron, angles 101 to 118°]", "As": "4 Co (3 at 2.33 and 1 at 2.37 Å) and 5 Ta (1 at 2.64, 2 at 2.66 and 2 at 2.68 Å)"}, "lowest_mixture_of_other_formulas": [{"formula": "Ta4Co5As5", "space_group": "I-4", "share_of_atoms": 0.778, "formation_energy_eV_per_atom": -0.443, "structure_is_from": "OQMD"}, {"formula": "TaAs", "space_group": "I4_1md", "share_of_atoms": 0.111, "formation_energy_eV_per_atom": -0.636, "structure_is_from": "the Materials Project"}, {"formula": "TaCo", "space_group": "Pm-3m", "share_of_atoms": 0.111, "formation_energy_eV_per_atom": -0.207, "structure_is_from": "the Materials Project"}], "energy_above_that_mixture_meV_per_atom": 64}, "structure": {"cell": {"a": 6.269, "b": 3.695, "c": 7.139}, "sites": [["Ta", "4c", 0.0202, 0.25, 0.169], ["Co", "4c", 0.1476, 0.25, 0.5675], ["As", "4c", 0.281, 0.25, 0.878]], "relaxed_in": "r²SCAN", "before_relaxation": {"source": "a calculated one from the Materials Project", "space_group": "Pnma", "cell": {"a": 6.277, "b": 3.694, "c": 7.146}, "sites": [["Ta", "4c", 0.0202, 0.25, 0.1687], ["Co", "4c", 0.1474, 0.25, 0.5677], ["As", "4c", 0.2811, 0.25, 0.878]]}}, "notes_on_the_results": {"notes": ["Through its 5 As, Ta shares edges with 6 Ta and 6 Co, and corners with 8 Ta (Ta–As–Ta 136 to 138°) and 8 Co. Through its 4 As, Co shares edges with 6 Ta and 2 Co, and corners with 8 Ta and 8 Co (Co–As–Co 105 to 128°)."]}, "run_times": {"relaxation_and_ground_state": ["The learned potential PET-OMat, first guess at the structure, which DFT may not use (12 atoms): 14 s on 4 vCPUs (Intel Xeon).", "r²SCAN single point, 12 runs: from 14 s (12 atoms, 48 k-points, spin-polarised) to 7.8 min (48 atoms, 64 k-points, spin-polarised, light settings) on 4 vCPUs (Intel Xeon), summing to 21 min.", "r²SCAN single point (48 atoms, 128 k-points, spin-polarised): 5 s on one H100 GPU.", "r²SCAN relaxation, 2 runs (12 atoms, 224 k-points): 24 s (7 steps) and 60 s (spin-polarised, 6 steps) on 4 vCPUs.", "r²SCAN relaxation (24 atoms, 112 k-points, spin-polarised, 7 steps): 60 s on 16 vCPUs (AMD EPYC).", "r²SCAN relaxation, 4 runs (spin-polarised): from 6 s (24 atoms, 108 k-points, 8 steps) to 7 s (24 atoms, 5×5×5 k-mesh, 7 steps) on one H100 GPU, summing to 26 s.", "r²SCAN single point, 6 runs (spin-polarised, light settings): from 4.1 min (24 atoms, 128 k-points) to 8.5 min (12 atoms, 280 k-points) on 4 vCPUs (Intel Xeon), summing to 39 min.", "r²SCAN single point, 4 runs (24 atoms, spin-polarised, light settings): from 29 s to 88 s (both of those: 128 k-points) on 16 vCPUs (AMD EPYC), summing to 4.2 min.", "r²SCAN single point (24 atoms, 140 k-points, spin-polarised, light settings): 9 s on one H100 GPU.", "r²SCAN single point with band energies (12 atoms, 512 k-points, bands at 246 k-points, spin-polarised): 2.1 min on 4 vCPUs (Intel Xeon 6975P-C).", "r²SCAN single point with density of states (12 atoms, 108 k-points, 864-point k-mesh for the density of states, spin-polarised): 51 s on 4 vCPUs (Intel Xeon 6975P-C).", "r²SCAN+SOC single point with density of states (12 atoms, 108 k-points, 864-point k-mesh for the density of states): 14 min on 4 vCPUs (Intel Xeon 6975P-C).", "Together these used 6.6 vCPU-hours and 40 s of an H100."]}}